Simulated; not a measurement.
{"formula": "CsCu2Br3", "space_group": "Cmcm", "property": "surface energy and band edges", "of": {"face": "(1 1 0)", "termination": "Br, with Cs at 0.48 Å beneath it as cut"}, "method": {"name": "r²SCAN+rVV10 on a slab, with HSE06 for the band edges that are marked so", "program": "dft", "known_error": "In our tests on ten faces, ionisation energies were on average 0.4 eV off in HSE06 and 0.8 in r²SCAN, and up to 1.1 and 1.7 too low (MgO), and seven faces' affinities 0.3 and 0.4 eV off on average, and up to 0.9 and 1.2; the surface energy is untested."}, "notes": ["The cut breaks 13.5 Cs–Br (3.61 to 4.06 Å) bonds per nm², for the two new faces together.", "The slab is bare and stoichiometric. A learned potential (PET-OMat) chose its cut and starting positions, from which r²SCAN+rVV10 relaxed it, with its middle held. A reconstruction may have been missed.", "The remaining notes are on the crystal's structure and ground state.", "r²SCAN binds monovalent Cu in halides too weakly against divalent Cu and the metal, by 0.3 to 0.5 eV for each Cu atom in our tests against measurement. So it makes the real CuCl, CuBr and CuI unstable, and halides with less Cu too stable.", "r²SCAN+rVV10 puts Cu's and Ag's filled d levels too high, so such a compound's gap is typically 1 to 2 eV too narrow, and can close."], "caution": "The crystal's structure or ground state is in some doubt; see the notes after the results.", "structure": {"cell": {"a": 9.556, "b": 12.222, "c": 5.733}, "sites": [["Cs", "4c", 0, 0.1679, 0.25], ["Cu", "8e", 0.365, 0, 0], ["Br", "4c", 0, 0.6316, 0.25], ["Br", "8g", 0.2201, 0.8839, 0.25]], "relaxed_in": "r²SCAN+rVV10", "starting_structure": "a measured one from the Crystallography Open Database", "slab": {"atoms": 36, "thickness_A": 22.6, "surface_cell": {"a": 5.73, "b": 7.76, "gamma": 90.0}}}, "values": {"surface_energy_J_per_m2": 0.21, "ionisation_energy_eV": 4.32, "electron_affinity_eV": 2.44, "ionisation_energy_hse06_eV": 5.26, "electron_affinity_hse06_eV": 2.17, "gap_at_face_eV": 1.88, "tensile_surface_stress_averaged_over_directions_N_per_m": -0.2, "outer_atoms_move_out_from_slab_middle_A": {"Br": -0.04}}, "ground_state": {"method": "r²SCAN+rVV10", "program": "dft", "energy_above_hull_meV_per_atom": 1, "magnetic_order": "none"}, "notes_on_the_results": {"notes": ["The remaining notes are on the crystal's structure and ground state.", "Its volume ends 5% smaller than in the measured structure from which it began, which is beyond the usual error."]}, "run_times": {"this_property": ["The learned potential PET-OMat, first guess at the structure, which DFT may not use (12 atoms): 8 s on 4 vCPUs (AMD EPYC).", "The learned potential PET-OMat, screening and relaxations of candidate slabs, 3 runs (at most 128 atoms): from 70 s (1 face) to 10 min (12 faces) on 16 vCPUs (AMD EPYC), summing to 13 min.", "r²SCAN+rVV10 relaxation in a fixed cell, 9 runs (cell with vacuum): from 14 s (24 atoms, 6 k-points, 5 steps) to 1.8 min (72 atoms, 4 k-points, 7 steps) on 16 vCPUs (AMD EPYC), summing to 5.0 min.", "r²SCAN+rVV10 single point, 8 runs (cell with vacuum): from 10 s (24 atoms, 12 k-points) to 59 s (72 atoms, 6 k-points) on 16 vCPUs (AMD EPYC), summing to 3.4 min.", "r²SCAN+rVV10 single point, 8 runs: from 10 s (12 atoms, 48 k-points) to 37 s (24 atoms, 12 k-points, cell with vacuum) on 4 vCPUs (AMD EPYC), summing to 3.4 min.", "r²SCAN+rVV10 single point with band energies, 4 runs (cell with vacuum): from 33 s (36 atoms, 12 k-points, bands at 18 k-points) to 2.2 min (72 atoms, 6 k-points, bands at 14 k-points) on 16 vCPUs (AMD EPYC), summing to 4.6 min.", "r²SCAN+rVV10 single point with band energies (12 atoms, 36 k-points, bands at 1 k-point): 8 s on 4 vCPUs (AMD EPYC).", "HSE06 single point, 5 runs: from 17 s (12 atoms, 36 k-points) to 2.9 min (48 atoms, 4 k-points, cell with vacuum) on 16 vCPUs (AMD EPYC), summing to 5.4 min.", "Together these used 8.6 vCPU-hours.", "These runs were for 5 cuts of its faces together."]}}